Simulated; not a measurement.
{"series": "A free film of a compound in the phase tetragonal (P4₂/nmc) with (100) faces, 6 layers of cations thick, at its crystal's own lattice, bare", "what_changes": "the compound", "about": "These values are gathered from the members' own records, and the series may have further members that aren't given here. A pair of members is compared in the methods that have both. The methods disagree on it if two put it in opposite orders, each by more than any stated margin, and it's otherwise too close to tell if one is within that margin. Signs are counted likewise. A percentage is null where the mean size is within the margin. Agreement between methods doesn't show that they're right.", "quantities": [{"quantity": "the film's energy over the compound's usual crystal, in meV per cation", "methods_and_checks": ["Single points, in VASP unless another code is named, on r²SCAN+rVV10 structures that the learned potential PET-MAD searched, at 0 K with static nuclei. One-shot HSE06 is HSE06's energy and levels on r²SCAN+rVV10's orbitals, without self-consistency. r²SCAN+rVV10's bare surface energies, as means over Wulff shapes, against 17 measured on oxides, nearly all by calorimetry on powders: 28% off on average (our mark is 25%), and 7 are too large in size; the changes between them are 79% off (mark 50%), and 37 of 49 go the right way. This missed our marks. The measurements disagree too: monoclinic ZrO2 has 3.45 J/m² by its heat of solution (Radha et al., 2009), and 1.93 by that of adsorbing water (Drazin and Castro, 2015). r²SCAN+rVV10's shifts of the outer atoms, against 18 from diffraction on TiO2, Al2O3, MgO and ZnO: 64% off on average (our mark is 40%), and 12 are too large in size; 16 of 18 have the right sign. This missed our marks. A search with twice the effort, from another seed, found a lower form, by over 0.02 J/m², in 0 of 40 bare films that keep their phase. The largest gain was 0.00 J/m², or 0% of their mean surface energy. The records give the forms so found, but a film with no such start may have missed as much."], "members": [{"member": "HfO2", "note": "It has left its phase, as it was cut.", "r²SCAN+rVV10": 739.6, "r²SCAN": 651.7, "PBEsol": 594.8, "LDA": 669.4, "one-shot HSE06": 598.5, "HSE06": 595.2}, {"member": "ZrO2", "note": "It has left its phase, as it was cut.", "r²SCAN+rVV10": 655.1, "r²SCAN": 573.4, "PBEsol": 527.3, "LDA": 601.9, "one-shot HSE06": 536.1, "HSE06": 534.1}, {"member": "Hf0.5Zr0.5O2", "note": "It has left its phase, as it was cut.", "r²SCAN+rVV10": 695.6, "r²SCAN": 610.8, "PBEsol": 560.4, "LDA": 634.9, "one-shot HSE06": 566.4, "HSE06": 563.8}], "agreement": {"margin": 3.0, "all methods": {"on_each_member's_sign": {"agree": 3, "disagree": 0}, "on_each_pair's_order": {"agree": 3, "disagree": 0}}, "r²SCAN against r²SCAN+rVV10": {"on_each_member's_sign": {"agree": 3, "disagree": 0}, "on_each_pair's_order": {"agree": 3, "disagree": 0}, "mean_difference": -84.8, "mean_absolute_difference_as_percent_of_the_mean_size": 12.2, "mean_absolute_difference_in_changes_between_members_as_percent_of_their_mean_size": 7.3}, "PBEsol against r²SCAN+rVV10": {"on_each_member's_sign": {"agree": 3, "disagree": 0}, "on_each_pair's_order": {"agree": 3, "disagree": 0}, "mean_difference": -136.0, "mean_absolute_difference_as_percent_of_the_mean_size": 19.5, "mean_absolute_difference_in_changes_between_members_as_percent_of_their_mean_size": 20.1}, "LDA against r²SCAN+rVV10": {"on_each_member's_sign": {"agree": 3, "disagree": 0}, "on_each_pair's_order": {"agree": 3, "disagree": 0}, "mean_difference": -61.4, "mean_absolute_difference_as_percent_of_the_mean_size": 8.8, "mean_absolute_difference_in_changes_between_members_as_percent_of_their_mean_size": 20.1}, "one-shot HSE06 against r²SCAN+rVV10": {"on_each_member's_sign": {"agree": 3, "disagree": 0}, "on_each_pair's_order": {"agree": 3, "disagree": 0}, "mean_difference": -130.0, "mean_absolute_difference_as_percent_of_the_mean_size": 18.6, "mean_absolute_difference_in_changes_between_members_as_percent_of_their_mean_size": 26.2}, "HSE06 against r²SCAN+rVV10": {"on_each_member's_sign": {"agree": 3, "disagree": 0}, "on_each_pair's_order": {"agree": 3, "disagree": 0}, "mean_difference": -132.0, "mean_absolute_difference_as_percent_of_the_mean_size": 19.0, "mean_absolute_difference_in_changes_between_members_as_percent_of_their_mean_size": 27.7}}}, {"quantity": "the film's gap, in eV", "methods_and_checks": ["Single points, in VASP unless another code is named, on r²SCAN+rVV10 structures that the learned potential PET-MAD searched, at 0 K with static nuclei. One-shot HSE06 is HSE06's energy and levels on r²SCAN+rVV10's orbitals, without self-consistency. The crystals' ionisation energies in HSE06, one-shot or self-consistent, against 9 from photoemission on oxides and GaN: 7% off on average (our mark is 10%), and 3 are too large in size; the changes between them are 71% off (mark 50%), and 24 of 27 go the right way. This missed our marks. A search with twice the effort, from another seed, found a lower form, by over 0.02 J/m², in 0 of 40 bare films that keep their phase. The largest gain was 0.00 J/m², or 0% of their mean surface energy. The records give the forms so found, but a film with no such start may have missed as much. One-shot gaps are wider than self-consistent ones by 10% in TiO2, 32% in CeO2, and within 5% of them in our other compounds that had both."], "members": [{"member": "HfO2", "note": "It has left its phase, as it was cut.", "r²SCAN+rVV10": 4.25, "one-shot HSE06": 5.44, "HSE06": 5.32}, {"member": "ZrO2", "note": "It has left its phase, as it was cut.", "r²SCAN+rVV10": 4.02, "one-shot HSE06": 5.2, "HSE06": 5.1}, {"member": "Hf0.5Zr0.5O2", "note": "It has left its phase, as it was cut.", "r²SCAN+rVV10": 4.04, "one-shot HSE06": 5.23, "HSE06": 5.12}], "agreement": {"margin": 0.05, "all methods": {"on_each_member's_sign": {"agree": 3, "disagree": 0}, "on_each_pair's_order": {"agree": 2, "disagree": 0, "too_close_to_tell": 1}}, "one-shot HSE06 against r²SCAN+rVV10": {"on_each_member's_sign": {"agree": 3, "disagree": 0}, "on_each_pair's_order": {"agree": 2, "disagree": 0, "too_close_to_tell": 1}, "mean_difference": 1.19, "mean_absolute_difference_as_percent_of_the_mean_size": 28.9, "mean_absolute_difference_in_changes_between_members_as_percent_of_their_mean_size": 4.3}, "HSE06 against r²SCAN+rVV10": {"on_each_member's_sign": {"agree": 3, "disagree": 0}, "on_each_pair's_order": {"agree": 2, "disagree": 0, "too_close_to_tell": 1}, "mean_difference": 1.08, "mean_absolute_difference_as_percent_of_the_mean_size": 26.2, "mean_absolute_difference_in_changes_between_members_as_percent_of_their_mean_size": 4.3}}}]}